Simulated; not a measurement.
{"formula": "SiC", "space_group": "P6_3mc", "property": "point defect", "of": {"defect": "B on Si's site"}, "method": {"name": "r²SCAN supercell at one k-point, searched from several starting structures in PBEsol, corrected for its size, and set against HSE06's band edges, with the energies of the states that are stable or nearly so from a larger supercell of 156 atoms", "program": "VASP 6.6.1, with our DFT code for the band edges and the permittivity, and pydefect 0.10.1 for the correction", "known_error": "Twenty-four acceptors' levels were 0.26 eV from measured ones on average, and mostly too deep; formation energies were 0.5 eV off for Schottky and Frenkel pairs, nearly all in halides, and a like calculation of neutral oxygen vacancies was 0.8 eV off; those tests had no larger supercell, with which 21 acceptors' error fell from 0.22 to 0.16 eV."}, "notes": ["Charges from +1 to −1 were calculated, in a supercell of 64 atoms whose images lie 9.6 Å apart. There, at one mean-value k-point, away from Γ, VASP relaxed eight defect structures with PBEsol, and then, with r²SCAN, the best at each charge that the defect held. A relaxation stops, often at its first step in the second functional, once it is predicted to gain under 4 meV more in the first or 8 meV in the second, and that gain is counted. One that runs out of steps may have up to 50 meV left. The size correction (after Kumagai and Oba) uses a static permittivity of 9.6 to 10.7 by axis.", "The remaining notes are on the crystal's structure and ground state.", "The gap in r²SCAN is typically 20 to 30% too narrow, by our tests."], "caution": "Some of these results are doubtful; see the notes after them.", "values": {"host_band_gap_eV": 3.16, "stable_charges": [0, -1], "transition_levels": [{"charges": "0/-1", "above_valence_band_eV": 0.16, "below_conduction_band_eV": 3.0, "kind": "shallow acceptor"}], "formation_energy_with_fermi_level_at_valence_band_top_eV": {"0": 2.73, "-1": 2.89}, "formation_energy_with_fermi_level_in_mid_gap_eV": 1.31, "growth_for_these_energies": {"favours_the_defect": "most", "chemical_potentials_from_elements_at_0_K_eV": {"B": -0.16, "Si": -0.59}, "in_equilibrium_with": ["elemental C", "solid B₄C from the Materials Project"]}}, "measured": ["Measured on SiC (6H, P63mc): defect level above the valence band 0.39 eV (for B, acceptor, thermal ionisation).", "Measured on SiC (6H, P63mc): defect level above the valence band 300 meV (for B, shallow acceptor).", "Measured on SiC (4H, P63mc): defect level above the valence band 0.628 eV (single crystal, for B, acceptor).", "Measured on SiC (6H, P63mc): defect level above the valence band 0.27 eV (for B, acceptor).", "Measured on SiC (6H, P63mc): defect level above the valence band 700 meV (for B, acceptor).", "Measured on SiC (6H, P63mc): defect level above the valence band 0.73 eV (for B, acceptor, optical ionisation)."], "structure": {"cell": {"a": 3.075, "c": 5.048}, "sites": [["Si", "2b", "1/3", "2/3", 0], ["C", "2b", "1/3", "2/3", 0.3758]], "relaxed_in": "r²SCAN", "starting_structure": "a measured one from the Crystallography Open Database"}, "ground_state": {"method": "r²SCAN", "program": "our DFT code", "energy_above_hull_meV_per_atom": 0, "magnetic_order": "none"}, "notes_on_the_results": {"notes": ["Aligned by the mean electrostatic potential, HSE06's valence-band top lies 0.48 eV below r²SCAN's, and its conduction-band bottom 0.02 eV above r²SCAN's, whose gap is 2.66 eV with the supercell's settings. Unless it is said below, a deep level stays put while those edges move, so its depth changes by that edge's shift.", "With r²SCAN, VASP also relaxed the states that are stable or nearly so in a larger supercell, of 156 atoms whose images lie 12.2 Å apart, and corrected them likewise. That changed their energies by −0.04 eV at −1. The results include those changes, while the structures and any other state's energy are the first cell's. Counting from the valence-band top, the first cell alone gave (0/−1) shallow, about 0.16 eV from the valence-band top by a hydrogen-like model.", "The level (0/−1) is shallow: no deeper state of its hole was found by a search that began in PBEsol, and a hydrogen-like model with a calculated band mass of 1.1 free-electron masses binds it by roughly 0.16 eV.", "At a charge of −1, it has 4 C at 1.75 Å, where Si had 4 C at 1.89 Å.", "With the Fermi level less than 0.27 eV below the conduction-band bottom its energy is below zero, so it would form until it had pushed the Fermi level back.", "Only the nearest neighbours are listed, so longer bonds may be left out. HSE06 often makes so wide a gap too narrow, by a few tenths of an eV or, in the widest, by over 2 eV, so levels may lie further from one edge or both than is given, and one just inside the true gap may be missed. The edges' error also passes into the formation energies of charged states, and of those with a shallow or localised carrier.", "Another form of this crystal is 4 meV per atom lower, so this one may be unstable to a distortion that this supercell can't hold.", "The remaining notes are on the crystal's structure and ground state.", "Another structure of this formula is level with the crystal within the error of its estimate. The estimate rests on a stored DFT result in VASP's r²SCAN, shifted by a fit to the scale of our DFT code's r²SCAN. Only the shift depends on a structure that a learned potential relaxed."]}, "run_times": {"this_property": ["Our DFT code, r²SCAN single point (4 atoms, 320 k-points): 3 s on 4 vCPUs (AMD EPYC).", "Our DFT code, HSE06 single point with band energies (4 atoms, 320 k-points, bands at 1 k-point): 7 s on 16 vCPUs (AMD EPYC).", "Our DFT code, r²SCAN single point with band energies (4 atoms, 600 k-points, bands at 4 k-points): 3 s on 4 vCPUs (AMD EPYC).", "Our DFT code, r²SCAN DFPT Γ-point phonons, permittivity and Born charges with their ground state (4 atoms, 320 k-points, 320-point k-mesh for the density and further k-points of its own for the field's response): 12 s on 4 vCPUs (AMD EPYC).", "pydefect, finite-size charge corrections, 8 runs: 2 s each on 4 vCPUs (AMD EPYC), summing to 16 s.", "Its runs, timed or not, include those on the perfect crystal, and any on an element, but not those behind its hull of competing phases."]}}